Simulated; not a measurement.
{"formula": "Mg2Zn3SeS4", "space_group": "I-4m2", "property": "surface energy and band edges", "of": {"face": "(1 1 10)", "termination": "Mg2Zn3SeS4, with Mg2Zn3SeS4 at 1.97 Å beneath it as cut"}, "method": {"name": "r²SCAN on a slab, with HSE06 for the band edges that are marked so", "program": "dft", "known_error": "In our tests on ten faces, ionisation energies were on average 0.4 eV off in HSE06 and 0.8 in r²SCAN, and up to 1.1 and 1.7 too low (MgO), and seven faces' affinities 0.3 and 0.4 eV off on average, and up to 0.9 and 1.2; the surface energy is untested."}, "notes": ["The cut breaks 5.5 Zn–S (2.35 to 2.36 Å), 1.8 Mg–S (2.44 Å) and 1.8 Mg–Se (2.53 Å) bonds per nm², for the two new faces together.", "The slab is bare and stoichiometric. A learned potential (PET-OMat) chose its cut and starting positions, from which r²SCAN relaxed it, with its middle held. A reconstruction may have been missed.", "The remaining notes are on the crystal's structure and ground state.", "The gap in r²SCAN is typically 20 to 30% too narrow, by our tests."], "structure": {"cell": {"a": 3.917, "c": 27.898}, "sites": [["Mg", "4e", 0, 0, 0.1925], ["Zn", "2a", 0, 0, 0], ["Zn", "4e", 0, 0, 0.4066], ["Se", "2c", 0, 0.5, 0.25], ["S", "4f", 0, 0.5, 0.0467], ["S", "4f", 0, 0.5, 0.6403]], "relaxed_in": "r²SCAN", "starting_structure": "a calculated one, made by putting other elements into a structure from the Materials Project or the Crystallography Open Database and relaxing it with the learned potential PET-OMat", "slab": {"atoms": 90, "thickness_A": 17.7, "surface_cell": {"a": 5.54, "b": 19.65, "gamma": 90.0}}}, "values": {"surface_energy_J_per_m2": 0.55, "ionisation_energy_eV": 6.41, "electron_affinity_eV": 3.45, "ionisation_energy_hse06_eV": 6.84, "electron_affinity_hse06_eV": 3.3, "gap_at_face_eV": 2.96, "tensile_surface_stress_averaged_over_directions_N_per_m": 0.2, "outer_atoms_move_out_from_slab_middle_A": {"S": 0.07, "Mg": -0.27, "Zn": -0.49, "Se": 0.3}}, "ground_state": {"method": "r²SCAN", "program": "dft", "energy_above_hull_meV_per_atom": 41, "magnetic_order": "none"}, "run_times": {"this_property": ["The learned potential PET-OMat, first guess at the structure, which DFT may not use (10 atoms): 8 s on 4 vCPUs (AMD EPYC).", "The learned potential PET-OMat, screening and relaxations of candidate slabs, 4 runs (at most 128 atoms): from 32 s (1 face) to 6.3 min (14 faces) on 16 vCPUs, summing to 9.2 min.", "r²SCAN relaxation in a fixed cell (60 atoms, 3 k-points, cell with vacuum, 4 steps): 28 s on 16 vCPUs (AMD EPYC).", "r²SCAN single point (60 atoms, 8 k-points, cell with vacuum): 58 s on 16 vCPUs (AMD EPYC).", "r²SCAN single point, 3 runs (10 atoms): from 11 s (78 k-points) to 28 s (84 k-points) on 4 vCPUs, summing to 57 s.", "r²SCAN relaxation in a fixed cell, 4 runs (cell with vacuum): from 13 s (40 atoms, 9 k-points, 3 steps) to 82 s (90 atoms, 5 k-points, 5 steps) on 16 vCPUs (Intel Xeon), summing to 3.2 min.", "r²SCAN relaxation in a fixed cell (20 atoms, 9 k-points, cell with vacuum, 3 steps): 26 s on 4 vCPUs (Intel Xeon).", "r²SCAN single point, 11 runs: from 23 s (60 atoms, 3 k-points, cell with vacuum) to 2.3 min (50 atoms, 56 k-points, cell with vacuum) on 16 vCPUs, summing to 12 min.", "r²SCAN single point, 3 runs (20 atoms): from 21 s (32 k-points) to 34 s (16 k-points, cell with vacuum) on 4 vCPUs (Intel Xeon), summing to 87 s.", "r²SCAN single point with band energies, 3 runs (cell with vacuum): from 62 s (40 atoms, 16 k-points, bands at 28 k-points) to 3.5 min (90 atoms, 6 k-points, bands at 15 k-points) on 16 vCPUs (Intel Xeon), summing to 7.6 min.", "r²SCAN single point with band energies (10 atoms, 49 k-points, bands at 1 k-point): 12 s on 4 vCPUs (Intel Xeon).", "HSE06 single point with band energies (10 atoms, 49 k-points, bands at 2 k-points): 18 s on 16 vCPUs (Intel Xeon).", "HSE06 single point, 3 runs (cell with vacuum): from 32 s (20 atoms, 9 k-points) to 5.9 min (60 atoms, 4 k-points) on 16 vCPUs (Intel Xeon), summing to 9.2 min.", "Together these used 12 vCPU-hours.", "These runs were for 5 cuts of its faces together."]}}